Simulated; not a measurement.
{"material": "amorphous Ni₅₉P₁₈Fe₁₇Co₆", "nominal_atomic_percent": {"Co": 6.0, "Fe": 17.0, "Ni": 59.0, "P": 18.0}, "how_its_cells_were_made": "The learned potential PET-OMat-S 1.0 cooled 4 melts of about 100 atoms (starting temperature 1600 to 1800 K) at 18 to 20 K/ps, with its pressure corrected to DFT's, to 45% of their starting temperature, and then to 300 K in a few ps. VASP, in r²SCAN at one k-point, with collinear spin from a ferromagnetic start, then relaxed each glass's atoms and volume at 0 K. So fast a quench leaves more disorder than a real glass has, and the composition may really crystallise or unmix.", "cell": "Number 4 of 4. One cell's values scatter about the glass's.", "atoms_in_the_cell": {"Co": 6, "Fe": 17, "Ni": 59, "P": 18}, "structure": {"method": "A learned potential's quench, relaxed in r²SCAN by VASP.", "cubic_cell_side_angstrom": 10.342, "positions_angstrom": {"Co": [[6.81, 1.97, 5.35], [1.35, 5.63, 7.3], [0.51, 9.02, 0.94], [1.61, 1.2, 8.74], [9.93, 5.31, 5.54], [2.49, 9.05, 9.58]], "Fe": [[2.43, 1.7, 4.63], [3.69, 9.03, 5.8], [6.11, 5.93, 6.33], [2.26, 3.55, 3.18], [2.5, 3.6, 9.4], [4.05, 10.04, 8.02], [8.37, 3.33, 9.11], [5.99, 4.2, 2.02], [9.85, 6.98, 3.84], [3.0, 7.52, 7.7], [5.55, 1.24, 1.53], [0.97, 0.57, 2.78], [6.83, 9.69, 8.22], [1.41, 9.23, 7.26], [8.65, 9.09, 10.08], [3.56, 7.85, 3.58], [2.45, 6.24, 9.65]], "Ni": [[4.53, 7.6, 9.94], [0.49, 6.51, 1.33], [3.65, 4.86, 7.62], [0.38, 3.0, 4.76], [4.01, 10.29, 3.76], [6.09, 4.21, 4.54], [8.82, 5.81, 7.77], [7.5, 7.89, 3.01], [3.88, 3.39, 1.37], [3.91, 6.35, 1.59], [9.26, 9.05, 7.82], [8.43, 3.65, 3.95], [8.79, 6.3, 10.18], [2.04, 3.04, 6.87], [4.6, 2.42, 3.58], [9.39, 1.12, 8.49], [7.83, 4.09, 6.43], [0.43, 7.45, 8.94], [8.34, 5.66, 2.22], [6.34, 0.22, 3.67], [1.98, 4.79, 1.12], [10.09, 3.48, 7.38], [0.41, 4.98, 9.34], [0.39, 1.02, 6.27], [2.0, 6.03, 3.45], [9.74, 4.01, 0.89], [4.47, 1.38, 5.89], [7.52, 10.08, 1.65], [6.35, 6.47, 0.95], [4.87, 9.82, 0.05], [6.45, 4.63, 8.4], [9.71, 0.91, 0.77], [3.81, 3.8, 5.43], [4.17, 5.06, 3.49], [7.94, 2.52, 1.5], [7.74, 5.96, 4.63], [2.99, 9.71, 1.64], [7.76, 7.87, 6.32], [1.31, 8.36, 3.08], [6.01, 9.98, 5.98], [8.28, 0.28, 6.38], [5.95, 3.01, 10.18], [9.46, 9.39, 2.97], [4.23, 2.5, 8.08], [1.41, 2.41, 1.04], [5.72, 7.88, 4.69], [5.33, 8.7, 2.14], [1.72, 9.8, 4.84], [0.1, 4.72, 3.06], [7.45, 1.0, 9.98], [3.47, 1.42, 10.3], [7.04, 7.26, 8.8], [5.36, 8.05, 7.15], [4.53, 4.97, 10.04], [8.8, 1.19, 3.89], [9.9, 9.0, 5.39], [3.75, 6.4, 5.57], [1.48, 7.39, 5.45], [6.84, 1.95, 7.77]], "P": [[9.09, 7.75, 1.52], [0.36, 9.84, 9.32], [5.63, 3.43, 6.6], [8.95, 2.29, 5.94], [6.56, 8.54, 0.26], [0.22, 2.75, 9.5], [7.51, 4.6, 0.38], [1.83, 4.78, 5.27], [2.34, 7.71, 1.13], [5.42, 1.14, 9.22], [10.01, 2.54, 2.55], [5.98, 6.27, 3.17], [5.03, 6.3, 8.37], [3.11, 1.47, 2.22], [10.06, 7.28, 6.78], [6.75, 2.35, 3.24], [7.85, 9.33, 4.61], [2.54, 0.87, 6.79]]}}, "density": {"method": "The volume that VASP's r²SCAN gave after the learned potential's quench.", "known_error": "Against 31 measured amorphous metals it was 3% high on average, and its root-mean-square error in a change was 9%.", "g_per_cm3": 7.99}}